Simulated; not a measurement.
{"formula": "Sr2FeScO5", "space_group": "Cmc2_1", "property": "orbital make-up of the electronic states", "method": {"name": "r²SCAN+U (U = 2.5 eV on Fe), with Löwdin's projections of the states", "program": "our DFT code", "known_error": "In our tests on eleven compounds of Cr to Ni, VASP's U, which acts on other orbitals than our DFT code's, gave the d states 1 to 9 points more of the valence edge, in one made the lowest empty state another band's, and moved the d states' centre up by up to 0.4 eV and the anion's p down by up to 0.6 in the five where those were compared, while another choice of orbitals often changes a share by 10 to 60% of itself."}, "notes": ["Our DFT code projects the states on free atoms' orbitals, made orthogonal by Löwdin's method, and our own script averages over energy, so counts and shares are approximate.", "A shell's centre is the mean energy of the middle 80% of its filled states, over all its element's atoms, and its marks are the means around their 10% and 90% points. Its count includes its share of the bonds, so a formally empty shell has one too.", "What a shell has below the lowest energy that is counted, as in the 2s bands of N, O and F, is left out, so its count can be short.", "Energies are from the valence-band top, and states are counted down to −12 eV. A shell may have gaps between its marks, so its centre is a mean and needn't be a level. Weight in a distant band can pull a mark far out, and the centre too.", "The U lowers the filled states of the shell that it acts on and raises the empty ones, so these figures depend on its size.", "The shares of the highest filled and the lowest empty state are means over any states that are degenerate with them. Those within 0.3 eV can differ, since a flatter band nearby can outweigh that state.", "The rest of the states lies in shells that aren't named, such as most elements' outer s, or in no orbital, as between the atoms. Most metals' empty p shells aren't projected on, so their neighbours' counts and shares take in part of that weight.", "The empty d shell of Sr is projected on for the shares, and not for the counts.", "The d shells of Sr and Sc are wide enough to take in part of the neighbours' states, so their weight in the filled states can be too high.", "The remaining notes are on the crystal's structure and ground state.", "In our tests on oxides, the gap in r²SCAN with a U missed measured ones by 0.5 eV on average, and was about as often too wide as too narrow.", "r²SCAN+U can choose the wrong magnetic order, or give one to a crystal that really has none."], "caution": "The crystal's structure or ground state is in some doubt; see the notes after the results.", "values": {"filled_shells": {"Fe 3d": {"electrons_per_atom": 5.7, "centre_eV": -5.05, "lower_mark_eV": -6.2, "upper_mark_eV": -1.3}, "Sc 3d": {"electrons_per_atom": 1.2, "centre_eV": -2.02, "lower_mark_eV": -3.4, "upper_mark_eV": -0.9}, "O 2p": {"electrons_per_atom": 5.2, "centre_eV": -1.74, "lower_mark_eV": -3.7, "upper_mark_eV": -0.5}}, "shares_within_0.3_eV_of_the_valence_band_top_percent": {"O 2p": 87, "Fe 3d": 8, "Sr 4d": 2, "Sc 3d": 1, "the rest": 3}, "shares_within_0.3_eV_of_the_conduction_band_bottom_percent": {"Fe 3d": 82, "O 2p": 12, "Sr 4d": 3, "Sc 3d": 2, "the rest": 2}, "shares_of_the_highest_filled_state_percent": {"O 2p": 94, "Sr 4d": 2, "Fe 3d": 2, "the rest": 2}, "shares_of_the_lowest_empty_state_percent": {"Fe 3d": 81, "O 2p": 9, "Sr 4d": 5, "Sc 3d": 4, "the rest": 2}}, "structure": {"cell": {"a": 3.279, "b": 13.932, "c": 10.551}, "sites": [["Sr", "4a", 0, 0.1182, 0], ["Sr", "4a", 0, 0.135, 0.4235], ["Fe", "4a", 0, 0.4924, 0.2361], ["Sc", "4a", 0, 0.2176, 0.7027], ["O", "4a", 0, 0.0567, 0.6726], ["O", "4a", 0, 0.2853, 0.0714], ["O", "4a", 0, 0.2986, 0.3311], ["O", "4a", 0, 0.3712, 0.7008], ["O", "4a", 0, 0.4991, 0.9124]], "relaxed_in": "r²SCAN+U (U = 2.5 eV on Fe)", "starting_structure": "a calculated one from the Alexandria database"}, "ground_state": {"method": "r²SCAN+U", "program": "our DFT code", "energy_above_hull_meV_per_atom": 49, "magnetic_order": "antiferromagnetic"}, "notes_on_the_results": {"notes": ["The remaining notes are on the crystal's structure and ground state.", "The crystal's relaxation moved far from the starting structure."]}, "run_times": {"this_property": ["Our DFT code, r²SCAN+U single point with density of states, 2 runs (36 atoms, 48 k-points, 432-point k-mesh for the density of states, spin-polarised): 4.5 to 5.6 min each on 16 vCPUs (AMD EPYC).", "Of these, the runs added for the analysis of the shells (methods run: r²SCAN+U) used 89 vCPU-minutes.", "Of these, the runs added for the analysis of the band edges (methods run: r²SCAN+U) used 73 vCPU-minutes.", "A calculation may also rest on runs that weren't added for it."]}}